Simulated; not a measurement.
{"formula": "LuAlO3", "space_group": "Pnma", "property": "surface energy and band edges", "of": {"face": "(0 0 1)", "termination": "O, with 2 O at 1.04 Å and Lu at 1.97 Å beneath it as cut"}, "method": {"name": "r²SCAN on a slab, with HSE06 for the band edges that are marked so", "program": "dft", "known_error": "In our tests on ten faces, ionisation energies were on average 0.4 eV off in HSE06 and 0.8 in r²SCAN, and up to 1.1 and 1.7 too low (MgO), and seven faces' affinities 0.3 and 0.4 eV off on average, and up to 0.9 and 1.2; the surface energy is untested."}, "notes": ["The band edges are the crystal's own, and leave out the face's states in the gap.", "The cut isn't flat, but goes round some atoms.", "The slab is bare and stoichiometric. A learned potential (PET-OMat) chose its cut and starting positions, from which r²SCAN relaxed it, with its middle held. A reconstruction may have been missed.", "The remaining notes are on the crystal's structure and ground state.", "The gap in r²SCAN is typically 20 to 30% too narrow, by our tests."], "caution": "Some of these results are doubtful; see the notes after them.", "values": {"surface_energy_J_per_m2": 1.88, "ionisation_energy_eV": 6.43, "electron_affinity_eV": -0.34, "ionisation_energy_hse06_eV": 7.1, "electron_affinity_hse06_eV": -0.66, "gap_at_face_eV": 4.1, "filled_surface_states_above_valence_top_eV": 0.18, "empty_surface_states_below_conduction_bottom_eV": 2.5, "tensile_surface_stress_averaged_over_directions_N_per_m": 5.0, "outer_atoms_move_out_from_slab_middle_A": {"O": -1.42}}, "structure": {"cell": {"a": 5.33, "b": 7.307, "c": 5.094}, "sites": [["Lu", "4c", 0.0632, 0.25, 0.484], ["Al", "4a", 0, 0, 0], ["O", "4c", 0.471, 0.25, 0.5971], ["O", "8d", 0.2007, 0.5504, 0.6992]], "relaxed_in": "r²SCAN", "starting_structure": "a calculated one from the Materials Project", "slab": {"atoms": 80, "thickness_A": 20.4, "surface_cell": {"a": 5.33, "b": 7.31, "gamma": 90.0}}}, "ground_state": {"method": "r²SCAN", "program": "dft", "energy_above_hull_meV_per_atom": 8, "magnetic_order": "none"}, "notes_on_the_results": {"notes": ["Relaxing forms new Al–O bonds of 1.91 Å in place of severed ones.", "It moves O atoms by up to 2.7 Å, so the values are of a face that has rearranged, and may no longer end as it was cut.", "The gap is wider than any in our tests, so the band edges may be off by more than in those.", "The cut breaks 20.5 Al–O (1.90 Å) and 15.4 Lu–O (2.25 to 2.41 Å) bonds per nm², for the two new faces together.", "Another cut of this face gives 1.9 J/m².", "The remaining notes are on the crystal's structure and ground state.", "Learned potentials relaxed some other structures of this formula and put them higher, and DFT didn't calculate them, so one may still be lower."]}, "run_times": {"this_property": ["The learned potential PET-OMat, first guess at the structure, which DFT may not use (20 atoms): 8 s on 4 vCPUs (AMD EPYC).", "The learned potential PET-OMat, screening and relaxations of candidate slabs, 5 runs: from 1.8 min (at most 128 atoms, 1 face) to 8.1 min (at most 128 atoms, 12 faces) on 16 vCPUs, summing to 19 min.", "r²SCAN relaxation in a fixed cell, 8 runs (cell with vacuum): from 21 s (40 atoms, 12 k-points, 5 steps) to 2.0 min (120 atoms, 9 k-points, 6 steps) on 16 vCPUs (AMD EPYC), summing to 6.4 min.", "r²SCAN single point, 6 runs: from 12 s (20 atoms, 4×4×4 k-mesh) to 48 s (40 atoms, 12 k-points, cell with vacuum) on 4 vCPUs (AMD EPYC), summing to 3.1 min.", "r²SCAN single point, 11 runs: from 19 s (80 atoms, 4 k-points, cell with vacuum) to 78 s (60 atoms, 121 k-points, cell with vacuum) on 16 vCPUs (AMD EPYC), summing to 6.5 min.", "r²SCAN single point, 2 runs (20 atoms, 60 k-points): 9 to 33 s each on 4 vCPUs (AMD EPYC).", "r²SCAN single point with band energies, 4 runs (cell with vacuum): from 51 s (60 atoms, 12 k-points, bands at 22 k-points) to 3.1 min (120 atoms, 9 k-points, bands at 20 k-points) on 16 vCPUs (AMD EPYC), summing to 6.8 min.", "r²SCAN single point with band energies, 2 runs (20 atoms, bands at 1 k-point): 5 s (36 k-points) and 8 s (32 k-points) on 4 vCPUs (Intel Xeon 6975P-C).", "HSE06 single point with band energies (20 atoms, 36 k-points, bands at 4 k-points): 19 s on 16 vCPUs (AMD EPYC).", "HSE06 single point, 4 runs (cell with vacuum): from 61 s (40 atoms, 6 k-points) to 2.0 min (60 atoms, 6 k-points) on 16 vCPUs (AMD EPYC), summing to 6.2 min.", "Together these used 12 vCPU-hours.", "These runs were for 5 cuts of its faces together."]}}